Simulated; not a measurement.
{"formula": "Tm2Ge2O7", "space_group": "P4_12_12", "property": "orbital make-up of the electronic states", "method": {"name": "r²SCAN, with Löwdin's projections of the states", "program": "our DFT code", "known_error": "In our tests on 61 crystals, our DFT code and VASP agreed within 0.05 eV on a centre and 1 point on a share nine times in ten, but another choice of orbitals often changes a share by 10 to 60% of itself, and typically moves a centre by 0.1 eV, or by 0.3 for an early metal's d and 0.7 for a metal's p."}, "notes": ["Our DFT code projects the states on free atoms' orbitals, made orthogonal by Löwdin's method, and our own script averages over energy, so counts and shares are approximate.", "A shell's centre is the mean energy of the middle 80% of its filled states, over all its element's atoms, and its marks are the means around their 10% and 90% points. Its count includes its share of the bonds, so a formally empty shell has one too.", "What a shell has below the lowest energy that is counted, as in the 2s bands of N, O and F, is left out, so its count can be short.", "Energies are from the valence-band top, and states are counted down to −12 eV, or −17 for Ge 4s. A shell may have gaps between its marks, so its centre is a mean and needn't be a level. Weight in a distant band can pull a mark far out, and the centre too.", "The shares of the highest filled and the lowest empty state are means over any states that are degenerate with them. Those within 0.3 eV can differ, since a flatter band nearby can outweigh that state.", "The d shell of Tm is wide enough to take in part of the neighbours' states, so its weight in the filled states can be too high.", "The remaining notes are on the crystal's structure and ground state.", "A real form can lie above another if it is made at high pressure or temperature. DFT can also misrank two forms, as r²SCAN puts rutile above anatase, and hcp Co above bcc.", "Tm is calculated as trivalent, with its 4f electrons held in the core, so their moment and levels are left out. Its PAW file is pslibrary's, regenerated with an added f projector that was set by agreement with VASP.", "Tm's empty 4f level may really lie below the conduction band, and narrow the gap.", "The gap in r²SCAN is usually too narrow, unless a real 4f level lies inside it."], "caution": "Some of these results are doubtful; see the notes after them.", "values": {"filled_shells": {"Tm 5d": {"electrons_per_atom": 1.1, "centre_eV": -2.41, "lower_mark_eV": -4.6, "upper_mark_eV": -0.8}, "Ge 4s": {"electrons_per_atom": 0.5, "centre_eV": -6.6, "lower_mark_eV": -7.5, "upper_mark_eV": -4.7}, "Ge 4p": {"electrons_per_atom": 1.0, "centre_eV": -3.53, "lower_mark_eV": -4.7, "upper_mark_eV": -1.9}, "O 2p": {"electrons_per_atom": 5.0, "centre_eV": -1.82, "lower_mark_eV": -4.7, "upper_mark_eV": -0.3}}, "shares_within_0.3_eV_of_the_valence_band_top_percent": {"O 2p": 96, "Tm 5d": 2, "the rest": 2}, "shares_within_0.3_eV_of_the_conduction_band_bottom_percent": {"Ge 4s": 29, "O 2p": 13, "Tm 5d": 3, "Ge 4p": 2, "the rest": 53}, "shares_of_the_highest_filled_state_percent": {"O 2p": 96, "Tm 5d": 3, "the rest": 1}, "shares_of_the_lowest_empty_state_percent": {"Ge 4s": 29, "O 2p": 11, "Tm 5d": 2, "Ge 4p": 1, "the rest": 57}}, "structure": {"cell": {"a": 6.727, "c": 12.25}, "sites": [["Tm", "8b", 0.1271, 0.3555, 0.1144], ["Ge", "8b", 0.1009, 0.1502, 0.632], ["O", "4a", 0.8041, 0.8041, 0], ["O", "8b", 0.0356, 0.0783, 0.8714], ["O", "8b", 0.0651, 0.6623, 0.1793], ["O", "8b", 0.1432, 0.321, 0.2938]], "relaxed_in": "r²SCAN", "starting_structure": "a calculated one from the Materials Project"}, "ground_state": {"method": "r²SCAN", "program": "our DFT code", "energy_above_hull_meV_per_atom": 19, "magnetic_order_without_4f_moments": "none"}, "notes_on_the_results": {"notes": ["The rest of the states lies in shells that aren't named, such as most elements' outer s, or in no orbital, as between the atoms. At the conduction-band bottom it is so large that the named shells are a poor description. Most metals' empty p shells aren't projected on, so their neighbours' counts and shares take in part of that weight.", "The remaining notes are on the crystal's structure and ground state.", "The crystal lies 19 meV per atom above another structure of this formula, one built by analogy with a form of Ho₂Ge₂O₇, in space group Fd-3m."]}, "run_times": {"this_property": ["Our DFT code, r²SCAN single point with density of states (44 atoms, 48 k-points, 405-point k-mesh for the density of states): 2.5 min on 16 vCPUs (AMD EPYC)."]}}